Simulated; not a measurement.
{"formula": "C9H12BrNO3S", "space_group": "P-1", "property": "spin–orbit splittings at the band edges", "method": {"name": "r²SCAN with spin–orbit coupling", "program": "dft", "known_error": "In our tests on 11 semiconductors with no atom heavier than tellurium, r²SCAN's split-off energies were typically 5% under the measured ones (in Carrier and Wei, arXiv:cond-mat/0403409), while its gaps are usually too narrow, and its spin splittings have had only one test against measurement (Sakano et al., arXiv:1205.3005)."}, "notes": ["The bands, and so the gap, were made self-consistent with spin–orbit coupling, with no atom moved.", "The crystal has an inversion, which with time reversal keeps every level twofold, so no band's spins are split.", "Coordinates of k are in the reciprocal axes of the conventional cell.", "The remaining notes are on the crystal's structure and ground state.", "In a crystal of molecules, the gap in r²SCAN+rVV10 was typically 35 to 45% narrower than by G₀W₀ in our tests."], "values": {"r²SCAN_gap_without_the_coupling_eV": 4.78, "r²SCAN_gap_with_the_coupling_eV": 4.76, "valence_top_at": "Γ", "conduction_bottom_at": "near k = (0.4, −0.37, 0.27)", "valence_spin_splitting_meV": 0, "valence_spin_splitting_coefficient_α_eV_Å": 0, "conduction_spin_splitting_meV": 0, "conduction_spin_splitting_coefficient_α_eV_Å": 0}, "structure": {"cell": {"a": 5.687, "b": 9.523, "c": 10.565, "alpha": 114.96, "beta": 89.65, "gamma": 99.74}, "sites": [["C", "2i", 0.0483, 0.2613, 0.2052], ["C", "2i", 0.0218, 0.6011, 0.7605], ["C", "2i", 0.1728, 0.8503, 0.7935], ["C", "2i", 0.2078, 0.0281, 0.8637], ["C", "2i", 0.2414, 0.8027, 0.638], ["C", "2i", 0.267, 0.7123, 0.1165], ["C", "2i", 0.2867, 0.6289, 0.7407], ["C", "2i", 0.3196, 0.6445, 0.6], ["C", "2i", 0.4285, 0.945, 0.6566], ["H", "2i", 0.087, 0.5125, 0.2621], ["H", "2i", 0.0394, 0.0709, 0.8874], ["H", "2i", 0.227, 0.2351, 0.1926], ["H", "2i", 0.1524, 0.7754, 0.1956], ["H", "2i", 0.214, 0.5473, 0.5113], ["H", "2i", 0.197, 0.5861, 0.0709], ["H", "2i", 0.321, 0.0738, 0.9612], ["H", "2i", 0.2853, 0.7523, 0.0336], ["H", "2i", 0.4583, 0.9578, 0.5604], ["H", "2i", 0.3946, 0.5546, 0.7594], ["H", "2i", 0.4022, 0.0649, 0.3012], ["H", "2i", 0.5076, 0.6522, 0.5774], ["O", "2i", 0.2999, 0.351, 0.9023], ["O", "2i", 0.3599, 0.7931, 0.8392], ["O", "2i", 0.4849, 0.276, 0.6737], ["N", "2i", 0.3238, 0.0747, 0.7579], ["S", "2i", 0.4482, 0.258, 0.8017], ["Br", "2i", 0.0289, 0.2099, 0.4846]], "relaxed_in": "r²SCAN+rVV10", "starting_structure": "a measured one from the Crystallography Open Database"}, "ground_state": {"method": "r²SCAN+rVV10", "program": "dft", "energy_above_hull_meV_per_atom": 305, "magnetic_order": "none"}, "notes_on_the_results": {"notes": ["Without the coupling, neither edge is a threefold level that lies clear of the other bands, so no split-off energy is given.", "The remaining notes are on the crystal's structure and ground state.", "Its volume ends 8% smaller than in the measured structure from which it began. The calculation leaves out thermal and zero-point expansion."]}, "run_times": {"this_property": ["r²SCAN single point, 2 runs (54 atoms): 6 s (24 k-points) and 16 s (84 k-points) on 16 vCPUs (AMD EPYC).", "r²SCAN single point with band energies, 2 runs (54 atoms, 24 k-points): 15 s (bands at 44 k-points) and 20 s (bands at 81 k-points) on 16 vCPUs (AMD EPYC).", "r²SCAN+SOC single point with band energies (54 atoms, 24 k-points, with a search for the band edges over many further k-points): 24 s on 16 vCPUs (AMD EPYC).", "Together these used 22 vCPU-minutes."]}}